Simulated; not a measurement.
{"formula": "La4Sn2O", "space_group": "I4/mmm", "property": "Raman spectrum", "method": {"name": "harmonic modes at Γ, from force constants by displacements in r²SCAN", "program": "The DFT code, with our own scripts for the modes and their symmetries", "known_error": "In our tests on 8 metals, half of 23 measured Raman lines were met within 2.1%, but three were 13 to 15% off."}, "notes": ["The lines' areas aren't calculated.", "Scattering by magnons is left out.", "The k-points can move a metal's low modes far: in our tests a denser mesh raised one by half in one metal, and made a large imaginary one real in another.", "Wavevectors q are in the reciprocal axes of the conventional cell.", "The values leave out spin–orbit coupling.", "The remaining notes are on the crystal's structure and ground state.", "r²SCAN can give a metal moments that are too large, or that the real one lacks, and can choose the wrong order."], "caution": "Some of these results are doubtful; see the notes after them.", "values": {"lines_allowed_by_symmetry": 4, "strongest_line_cm-1": null, "strongest_line_percent_of_area": null, "strongest_line_efficiency_1e-9_per_cm_per_sr": null, "total_efficiency_1e-9_per_cm_per_sr": null, "lines": [{"frequency_cm-1": 59, "symmetry": "Eg", "kinetic_energy_and_motion": "La 63%, Sn 37%"}, {"frequency_cm-1": 81, "symmetry": "A1g", "kinetic_energy_and_motion": "La 78%, Sn 22%"}, {"frequency_cm-1": 99, "symmetry": "Eg", "kinetic_energy_and_motion": "Sn 63%, La 37%"}, {"frequency_cm-1": 120, "symmetry": "A1g", "kinetic_energy_and_motion": "Sn 78%, La 22%"}], "optical_modes_by_where_symmetry_allows_them": {"Raman": "2A1g + 2Eg", "infrared": "3A2u + 4Eu", "neither Raman nor infrared": "B2u"}}, "structure": {"cell": {"a": 4.851, "c": 17.877}, "sites": [["La", "4c", 0, 0.5, 0], ["La", "4e", 0, 0, 0.1767], ["Sn", "4e", 0, 0, 0.3624], ["O", "2a", 0, 0, 0]], "relaxed_in": "r²SCAN", "starting_structure": "a calculated one from the Alexandria database"}, "ground_state": {"method": "r²SCAN", "program": "dft", "energy_above_hull_meV_per_atom": 34, "magnetic_order": "ferromagnetic"}, "notes_on_the_results": {"notes": ["In r²SCAN the crystal has no gap, so any laser would be in resonance.", "Its harmonic spectrum, by frozen waves, has a mode of 49i cm⁻¹ at q = (1/2, 0, 0), so the crystal may distort at 0 K, and all of this is for the undistorted structure. r²SCAN can invent an imaginary mode in a magnetic metal: in our test it gave a stable ferromagnet (hcp Co) a large one, in two programs."]}, "run_times": {"this_property": ["r²SCAN finite-difference Γ-point phonons with their ground state (7 atoms, 392 k-points, spin-polarised): 3.0 min on 16 vCPUs (AMD EPYC)."]}}